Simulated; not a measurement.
{"formula": "LaNiSn", "space_group": "P-62m", "property": "relaxed structure and formation energy", "method": {"name": "r²SCAN", "program": "dft", "known_error": "On alloys and other crystals with few anions or none in our tests, it missed measured formation enthalpies by 0.05 eV per atom and volumes by 1.5% on average. Its competing phases and elements may have used any of our builds. Put on one zero, their energies agreed within 0.13 meV per atom in nine of ten, but about one magnetic run in fifty ended in another state."}, "notes": ["A learned potential took the relaxation's first steps, and DFT finished it. No distortion of lower symmetry was looked for, except any that an order of spins or orbitals brings, so the crystal may be unstable against one.", "The values with spin–orbit coupling rest on a further run, with no atom moved. All the others leave it out.", "The hull is built from a list of measured and predicted phases of these elements, in the same method. Most of those were relaxed by a learned potential and then loosely by DFT, which in a few left the potential's cell as it was.", "In our tests the cohesive energies of 22 transition metals missed by 0.4 eV per atom on average, and a compound carries its elements' errors in proportion.", "The states at the Fermi level are averaged over about 0.1 eV.", "A label such as Ni1 counts that element's sites, in the structure's order.", "The formation energy is relative to double hcp La, ferromagnetic fcc Ni and grey Sn.", "r²SCAN puts grey tin, the reference for Sn, about 0.1 eV per atom too far below white tin, the metal (against the real difference in Mehl et al., arXiv:2010.07168). So a metal's formation energy can be about 0.1 eV too high for each Sn atom, as our fit to measured intermetallics also finds, with a wide scatter. That changes its energy above the hull only where elemental Sn is a competing phase."], "structure": {"cell": {"a": 7.484, "c": 4.108}, "sites": [["La", "3f", 0.4168, 0, 0], ["Ni", "1a", 0, 0, 0], ["Ni", "2d", "1/3", "2/3", 0.5], ["Sn", "3g", 0.7559, 0, 0.5]], "relaxed_in": "r²SCAN", "before_relaxation": {"source": "a calculated one from the Open Quantum Materials Database", "space_group": "P-62m", "cell": {"a": 7.51, "c": 4.13}, "sites": [["La", "3f", 0.4163, 0, 0], ["Ni", "1a", 0, 0, 0], ["Ni", "2d", "1/3", "2/3", 0.5], ["Sn", "3g", 0.7544, 0, 0.5]]}}, "values": {"formation_energy_eV_per_atom": -0.636, "energy_above_hull_meV_per_atom": 14, "cohesive_energy_eV_per_atom": 4.58, "band_gap_eV": 0.0, "states_at_fermi_level_per_eV_per_atom": 0.24, "unenhanced_sommerfeld_coefficient_mJ_per_K2_per_mol_of_atoms": 0.56, "density_g_per_cm3": 7.91, "volume_Å3_per_atom": 22.14, "magnetic_order": "none", "formation_energy_with_spin_orbit_eV_per_atom": -0.638, "band_gap_with_spin_orbit_eV": 0.0, "states_at_fermi_level_with_spin_orbit_per_eV_per_atom": 0.24, "dimensions_of_bonding": 3, "is_polar": false, "nearest_neighbours_Å": {"Ni–Sn": 2.75, "La–Ni": 3.05}, "neighbours": {"La": "5 Ni (4 at 3.05 and 1 at 3.12 Å), 6 Sn (2 at 3.26 and 4 at 3.40 Å) and 4 La at 3.89 Å", "Ni1": "6 Sn at 2.75 Å and 3 La at 3.12 Å", "Ni2": "3 Sn at 2.89 Å and 6 La at 3.05 Å", "Sn": "4 Ni (2 at 2.75 and 2 at 2.89 Å), 2 Sn at 3.16 Å and 6 La (2 at 3.26 and 4 at 3.40 Å)"}, "lowest_mixture_of_other_formulas": [{"formula": "La4Ni2Sn5", "space_group": "C2/m", "share_of_atoms": 0.638, "formation_energy_eV_per_atom": -0.776, "structure_is_by_analogy": true}, {"formula": "LaNi5", "space_group": "P6/mmm", "share_of_atoms": 0.261, "formation_energy_eV_per_atom": -0.235, "structure_is_from": "the Materials Project"}, {"formula": "La4Sn3", "space_group": "I-43d", "share_of_atoms": 0.101, "formation_energy_eV_per_atom": -0.931, "structure_is_by_analogy": true}], "energy_above_that_mixture_meV_per_atom": 14}, "measured": ["Measured on LaNiSn (Pnma): Sommerfeld coefficient 3.8 mJ/(K² mol of atoms) (at low temperatures, from the heat capacity).", "Measured on LaNiSn (Pnma): band gap 0 eV (a metal, no gap)."], "notes_on_the_results": {"notes": ["Another structure of this formula, one from the Materials Project in space group Pnma, lies 12 meV per atom below the crystal. That structure has a formation energy of −0.648 eV per atom and 22.4 Å³ per atom, and is listed with 12 atoms in its primitive cell. On its own mesh of k-points, that structure's gap is zero in r²SCAN. The Materials Project or the COD lists a sample in that space group.", "The relaxed crystal is itself among the listed phases, one built by analogy with a form of LaPdSn.", "No lower state came from starting with parallel or opposed spins."]}, "run_times": {"relaxation_and_ground_state": ["The learned potential PET-OMat, first guess at the structure, which DFT may not use (9 atoms): 8 s on 4 vCPUs (AMD EPYC).", "r²SCAN single point, 9 runs (9 atoms): from 12 s (225 k-points, light settings) to 34 s (588 k-points) on 4 vCPUs (AMD EPYC), summing to 3.1 min.", "r²SCAN single point, 3 runs (18 atoms, spin-polarised, light settings): from 16 s (5×5×5 k-mesh) to 45 s (162 k-points) on 16 vCPUs (AMD EPYC), summing to 1.7 min.", "r²SCAN relaxation (9 atoms, 225 k-points, 5 steps): 29 s on 4 vCPUs (AMD EPYC).", "r²SCAN single point with band energies (9 atoms, 270 k-points, bands at 120 k-points): 17 s on 16 vCPUs (AMD EPYC).", "r²SCAN single point with density of states (9 atoms, 112 k-points, 896-point k-mesh for the density of states): 25 s on 4 vCPUs (AMD EPYC).", "r²SCAN+SOC single point with density of states (9 atoms, 112 k-points, 896-point k-mesh for the density of states): 36 s on 16 vCPUs (AMD EPYC).", "Together these used 58 vCPU-minutes."]}}